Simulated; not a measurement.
{"series": "Ions by the loss of OH from W(OH)ₙ, in the gas", "what_changes": "the number of OH ligands, n", "about": "These values are gathered from the members' own records, and the series may have further members that aren't given here. A pair of members is compared in the methods that have both. The methods disagree on it if two put it in opposite orders, each by more than any stated margin, and it's otherwise too close to tell if one is within that margin. Signs are counted likewise. A percentage is null where the mean size is within the margin. Agreement between methods doesn't show that they're right.", "quantities": [{"quantity": "the threshold at 0 K of dissociative attachment, with the electron on what is lost, in eV", "methods_and_checks": ["A threshold is the least energy that an electron has to bring for the parts at rest, with no barrier or resonance calculated, and a negative one means that the step gives out energy. Single points in PySCF, in a triple-zeta basis with diffuse functions (quadruple zeta for CCSD(T)), on ωB97X-D3(BJ) structures, with a shared spin–orbit shift and, unless the value is vertical, zero-point energy. A member may never have been made. Each ion has the lowest form that any start reached. Other isomers weren't searched for, and may lie lower. Thresholds of attachment aren't checked against measurements."], "members": [{"member": "e⁻ + W(OH) → W + OH⁻", "note": "The methods disagree on the spin of W(OH): the sextet is lower in PBE0-D3(BJ) and r²SCAN-D4, by up to 0.45 eV. The relaxed W(OH) is taken as the quartet in every method. The spin–orbit shift, which is only rough for a transition metal's ions, is 0.36 eV for this value. Its own record has more doubts.", "ωB97M-V": 2.95, "PBE0-D3(BJ)": 2.5, "r²SCAN-D4": 2.41, "B2GP-PLYP-D3(BJ)": 2.9, "CCSD(T)": 2.7}, {"member": "e⁻ + W(OH)2 → W(OH) + OH⁻", "note": "The methods disagree on the spin of W(OH)2: the singlet is lower in r²SCAN-D4, by up to 0.12 eV. The relaxed W(OH)2 is taken as the triplet in every method. The methods disagree on the spin of W(OH): the sextet is lower in PBE0-D3(BJ) and r²SCAN-D4, by up to 0.45 eV. The relaxed W(OH) is taken as the quartet in every method.", "ωB97M-V": 3.73, "PBE0-D3(BJ)": 3.72, "r²SCAN-D4": 3.71, "B2GP-PLYP-D3(BJ)": 3.78, "CCSD(T)": 3.57}, {"member": "e⁻ + W(OH)3 → W(OH)2 + OH⁻", "note": "The methods disagree on the spin of W(OH)2: the singlet is lower in r²SCAN-D4, by up to 0.12 eV. The relaxed W(OH)2 is taken as the triplet in every method. The doublet of W(OH)3 lies too close to its quartet to be sure of its spin.", "ωB97M-V": 2.38, "PBE0-D3(BJ)": 2.83, "r²SCAN-D4": 3.02, "B2GP-PLYP-D3(BJ)": 2.46, "CCSD(T)": 2.42}, {"member": "e⁻ + W(OH)4 → W(OH)3 + OH⁻", "note": "The doublet of W(OH)3 lies too close to its quartet to be sure of its spin.", "ωB97M-V": 2.74, "PBE0-D3(BJ)": 2.64, "r²SCAN-D4": 2.82, "B2GP-PLYP-D3(BJ)": 2.76, "CCSD(T)": 2.64}], "agreement": {"margin": 0.05, "all methods": {"on_each_member's_sign": {"agree": 4, "disagree": 0}, "on_each_pair's_order": {"agree": 3, "disagree": 3}}, "PBE0-D3(BJ) against ωB97M-V": {"on_each_member's_sign": {"agree": 4, "disagree": 0}, "on_each_pair's_order": {"agree": 3, "disagree": 3}, "mean_difference": -0.0275, "mean_absolute_difference_as_percent_of_the_mean_size": 8.6, "mean_absolute_difference_in_changes_between_members_as_percent_of_their_mean_size": 65.5}, "r²SCAN-D4 against ωB97M-V": {"on_each_member's_sign": {"agree": 4, "disagree": 0}, "on_each_pair's_order": {"agree": 3, "disagree": 3}, "mean_difference": 0.04, "mean_absolute_difference_as_percent_of_the_mean_size": 10.8, "mean_absolute_difference_in_changes_between_members_as_percent_of_their_mean_size": 85.4}, "B2GP-PLYP-D3(BJ) against ωB97M-V": {"on_each_member's_sign": {"agree": 4, "disagree": 0}, "on_each_pair's_order": {"agree": 6, "disagree": 0}, "mean_difference": 0.025, "mean_absolute_difference_as_percent_of_the_mean_size": 1.7, "mean_absolute_difference_in_changes_between_members_as_percent_of_their_mean_size": 9.9}, "CCSD(T) against ωB97M-V": {"on_each_member's_sign": {"agree": 4, "disagree": 0}, "on_each_pair's_order": {"agree": 6, "disagree": 0}, "mean_difference": -0.118, "mean_absolute_difference_as_percent_of_the_mean_size": 4.7, "mean_absolute_difference_in_changes_between_members_as_percent_of_their_mean_size": 21.8}}}, {"quantity": "the threshold at 0 K of dissociative ionisation, in eV", "methods_and_checks": ["A threshold is the least energy that an electron has to bring for the parts at rest, with no barrier or resonance calculated, and a negative one means that the step gives out energy. Single points in PySCF, in a triple-zeta basis with diffuse functions (quadruple zeta for CCSD(T)), on ωB97X-D3(BJ) structures, with a shared spin–orbit shift and, unless the value is vertical, zero-point energy. A member may never have been made. Each ion has the lowest form that any start reached. Other isomers weren't searched for, and may lie lower. The check that follows covers only the members that are marked as within it. On 16 measured thresholds of dissociative ionisation (of halomethanes, three hydrides and three carbonyls), ωB97M-V is off by a mean of 0.25 eV (2.1%), which passes the limit of 3% that was set beforehand, as do its trends."], "members": [{"member": "e⁻ + W(OH) → W⁺ + OH + 2 e⁻", "note": "The methods disagree on the spin of W(OH): the sextet is lower in PBE0-D3(BJ) and r²SCAN-D4, by up to 0.45 eV. The relaxed W(OH) is taken as the quartet in every method.", "ωB97M-V": 12.23, "PBE0-D3(BJ)": 11.89, "r²SCAN-D4": 11.94, "B2GP-PLYP-D3(BJ)": 12.16, "CCSD(T)": 12.12}, {"member": "e⁻ + W(OH)2 → W(OH)⁺ + OH + 2 e⁻", "note": "The methods disagree on the spin of W(OH)2: the singlet is lower in r²SCAN-D4, by up to 0.12 eV. The relaxed W(OH)2 is taken as the triplet in every method.", "ωB97M-V": 12.94, "PBE0-D3(BJ)": 12.45, "r²SCAN-D4": 12.35, "B2GP-PLYP-D3(BJ)": 12.86, "CCSD(T)": 12.78}, {"member": "e⁻ + W(OH)3 → W(OH)2⁺ + OH + 2 e⁻", "note": "The doublet of W(OH)3 lies too close to its quartet to be sure of its spin.", "ωB97M-V": 11.3, "PBE0-D3(BJ)": 11.23, "r²SCAN-D4": 11.23, "B2GP-PLYP-D3(BJ)": 11.22, "CCSD(T)": 11.19}, {"member": "e⁻ + W(OH)4 → W(OH)3⁺ + OH + 2 e⁻", "ωB97M-V": 10.66, "PBE0-D3(BJ)": 10.68, "r²SCAN-D4": 10.82, "B2GP-PLYP-D3(BJ)": 10.68, "CCSD(T)": 10.72}], "agreement": {"margin": 0.05, "all methods": {"on_each_member's_sign": {"agree": 4, "disagree": 0}, "on_each_pair's_order": {"agree": 6, "disagree": 0}}, "PBE0-D3(BJ) against ωB97M-V": {"on_each_member's_sign": {"agree": 4, "disagree": 0}, "on_each_pair's_order": {"agree": 6, "disagree": 0}, "mean_difference": -0.22, "mean_absolute_difference_as_percent_of_the_mean_size": 2.0, "mean_absolute_difference_in_changes_between_members_as_percent_of_their_mean_size": 23.2}, "r²SCAN-D4 against ωB97M-V": {"on_each_member's_sign": {"agree": 4, "disagree": 0}, "on_each_pair's_order": {"agree": 6, "disagree": 0}, "mean_difference": -0.198, "mean_absolute_difference_as_percent_of_the_mean_size": 2.4, "mean_absolute_difference_in_changes_between_members_as_percent_of_their_mean_size": 31.8}, "B2GP-PLYP-D3(BJ) against ωB97M-V": {"on_each_member's_sign": {"agree": 4, "disagree": 0}, "on_each_pair's_order": {"agree": 6, "disagree": 0}, "mean_difference": -0.0525, "mean_absolute_difference_as_percent_of_the_mean_size": 0.5, "mean_absolute_difference_in_changes_between_members_as_percent_of_their_mean_size": 4.0}, "CCSD(T) against ωB97M-V": {"on_each_member's_sign": {"agree": 4, "disagree": 0}, "on_each_pair's_order": {"agree": 6, "disagree": 0}, "mean_difference": -0.08, "mean_absolute_difference_as_percent_of_the_mean_size": 0.9, "mean_absolute_difference_in_changes_between_members_as_percent_of_their_mean_size": 8.5}}}, {"quantity": "the threshold at 0 K of dissociative attachment, with the electron on what remains, in eV", "methods_and_checks": ["A threshold is the least energy that an electron has to bring for the parts at rest, with no barrier or resonance calculated, and a negative one means that the step gives out energy. Single points in PySCF, in a triple-zeta basis with diffuse functions (quadruple zeta for CCSD(T)), on ωB97X-D3(BJ) structures, with a shared spin–orbit shift and, unless the value is vertical, zero-point energy. A member may never have been made. Each ion has the lowest form that any start reached. Other isomers weren't searched for, and may lie lower. Thresholds of attachment aren't checked against measurements."], "members": [{"member": "e⁻ + W(OH) → W⁻ + OH", "note": "The methods disagree on the spin of W(OH): the sextet is lower in PBE0-D3(BJ) and r²SCAN-D4, by up to 0.45 eV. The relaxed W(OH) is taken as the quartet in every method. The spin–orbit shift, which is only rough for a transition metal's ions, is 0.34 eV for this value.", "ωB97M-V": 3.59, "PBE0-D3(BJ)": 3.32, "r²SCAN-D4": 3.33, "B2GP-PLYP-D3(BJ)": 3.63, "CCSD(T)": 3.38}, {"member": "e⁻ + W(OH)2 → W(OH)⁻ + OH", "note": "The methods disagree on the spin of W(OH)2: the singlet is lower in r²SCAN-D4, by up to 0.12 eV. The relaxed W(OH)2 is taken as the triplet in every method.", "ωB97M-V": 4.61, "PBE0-D3(BJ)": 4.37, "r²SCAN-D4": 4.31, "B2GP-PLYP-D3(BJ)": 4.73, "CCSD(T)": 4.44}, {"member": "e⁻ + W(OH)3 → W(OH)2⁻ + OH", "note": "The doublet of W(OH)3 lies too close to its quartet to be sure of its spin.", "ωB97M-V": 3.72, "PBE0-D3(BJ)": 3.92, "r²SCAN-D4": 4.11, "B2GP-PLYP-D3(BJ)": 3.85, "CCSD(T)": 3.68}, {"member": "e⁻ + W(OH)4 → W(OH)3⁻ + OH", "note": "In the reference determinant of B2GP-PLYP-D3(BJ), W(OH)3⁻ is a mixture of spins (⟨S²⟩ is 2.36, against 2.00 for a pure triplet), which makes B2GP-PLYP-D3(BJ) less sure.", "ωB97M-V": 3.61, "PBE0-D3(BJ)": 3.47, "r²SCAN-D4": 3.64, "B2GP-PLYP-D3(BJ)": 3.68, "CCSD(T)": 3.44}], "agreement": {"margin": 0.05, "all methods": {"on_each_member's_sign": {"agree": 4, "disagree": 0}, "on_each_pair's_order": {"agree": 5, "disagree": 0, "too_close_to_tell": 1}}, "PBE0-D3(BJ) against ωB97M-V": {"on_each_member's_sign": {"agree": 4, "disagree": 0}, "on_each_pair's_order": {"agree": 5, "disagree": 0, "too_close_to_tell": 1}, "mean_difference": -0.113, "mean_absolute_difference_as_percent_of_the_mean_size": 5.5, "mean_absolute_difference_in_changes_between_members_as_percent_of_their_mean_size": 47.6}, "r²SCAN-D4 against ωB97M-V": {"on_each_member's_sign": {"agree": 4, "disagree": 0}, "on_each_pair's_order": {"agree": 5, "disagree": 0, "too_close_to_tell": 1}, "mean_difference": -0.035, "mean_absolute_difference_as_percent_of_the_mean_size": 6.3, "mean_absolute_difference_in_changes_between_members_as_percent_of_their_mean_size": 74.4}, "B2GP-PLYP-D3(BJ) against ωB97M-V": {"on_each_member's_sign": {"agree": 4, "disagree": 0}, "on_each_pair's_order": {"agree": 5, "disagree": 0, "too_close_to_tell": 1}, "mean_difference": 0.09, "mean_absolute_difference_as_percent_of_the_mean_size": 2.3, "mean_absolute_difference_in_changes_between_members_as_percent_of_their_mean_size": 10.1}, "CCSD(T) against ωB97M-V": {"on_each_member's_sign": {"agree": 4, "disagree": 0}, "on_each_pair's_order": {"agree": 5, "disagree": 0, "too_close_to_tell": 1}, "mean_difference": -0.147, "mean_absolute_difference_as_percent_of_the_mean_size": 3.8, "mean_absolute_difference_in_changes_between_members_as_percent_of_their_mean_size": 16.1}}}]}